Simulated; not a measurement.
{"formula": "Ca2Ga3Al2", "space_group": "C2/m", "property": "Bader charges", "method": {"name": "r²SCAN, with Bader's analysis of the density", "program": "our DFT code", "known_error": "In our tests on over 100 crystals, our DFT code's and VASP's mean charges of an element differed by 0.01 e in the median, and by about 0.3 e at most, in perchlorates, where our DFT code's match a calculation with all the electrons."}, "notes": ["Sites are numbered by element in the order of the structure's list, and are given only where an element's atoms differ by 0.05 e or more.", "A Bader charge is not an oxidation state: in a salt it's usually smaller, and in an alloy it also counts how the atoms share the space.", "Our own script averages the atoms' charges, and gives any maximum of the density on a bond between two like atoms of a non-metal or metalloid to those atoms.", "Electrons between the atoms, as in an electride, count as an atom's unless the density has a maximum there."], "values": {"mean_charges_e": {"Ca": 1.31, "Ga": -1.14, "Al": 0.39}, "charges_of_unlike_sites_e": {"Ga1": -0.83, "Ga2": -1.29}, "mean_basin_volumes_Å3": {"Ca": 14.9, "Ga": 26.0, "Al": 19.5}}, "structure": {"cell": {"a": 11.32, "b": 4.267, "c": 6.765, "beta": 116.04}, "sites": [["Ca", "4i", 0.3576, 0, 0.2197], ["Ga", "2a", 0, 0, 0], ["Ga", "4i", 0.0867, 0, 0.4271], ["Al", "4i", 0.3396, 0, 0.7165]], "relaxed_in": "r²SCAN", "starting_structure": "a calculated one from the Alexandria database"}, "ground_state": {"method": "r²SCAN", "program": "our DFT code", "energy_above_hull_meV_per_atom": 83, "magnetic_order": "none"}, "run_times": {"this_property": ["Our DFT code, r²SCAN single point with Bader charges (7 atoms, 576 k-points): 27 s on 4 vCPUs (AMD EPYC)."]}}